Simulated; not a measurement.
{"material": "amorphous Hf₅₈Al₄₂ oxide", "family": "optical oxide films and glasses", "design": {"base": "Hf", "second": "Al", "second_percent": 42, "third": null, "third_percent": 0, "fourth": null, "fourth_percent": 0}, "nominal_atomic_percent": {"Al": 15.05, "Hf": 20.79, "O": 64.16}, "method": "One cell of this glass, which learned potentials quenched from the melt and DFT then relaxed. One cell's values scatter about the glass's. Springs kept the hot anions from pairing. So fast a quench leaves more disorder than a real glass has, and the composition may really crystallise or unmix. VASP then calculated the cells in r²SCAN+rVV10 at one k-point, without spin. A cell counts as relaxed if no force is over 0.15 eV/Å. A learned potential proposes how the ions follow a strain or a field, and directions in which it slides are pinned. That can leave one cell's modulus a fifth too high. The moduli are Voigt's averages, an upper bound. Neighbours are counted within 1.32 times the cation's usual distance to its three nearest anions, and their means are over the cations. The mean bond length averages each kind of bond's median. The formation energy is from the elements' crystals and molecules, whose runs had their own cutoff and k-meshes, with no correction. The electrons' responses are plain r²SCAN's. The spectrum is of independent electrons on a finer mesh, with the empty bands raised by HSE06's shift. Tauc's line is fitted where α is 30,000 to 200,000 per cm, and no gap is given where it ends well below the cells' lowest transitions. The index is at 633 nm, from ε∞ in a finite field, with that spectrum's dispersion.", "check_against_measurements": {"summary": "Against measurements on dense films and bulk glasses of oxides and oxynitrides, this method's mean error, and its root-mean-square error in a change, were: density 1% low and 5% (45 cases); Young's modulus 18% low and 21% (29 cases); index 1% high and 3% (34 cases); dielectric constant κ 3% low and 37% (76 cases); Tauc gap 13% low and 23% (31 cases, and 1 with no value). Over amorphous materials of all sorts, they were 1% high and 2% for 50 bond lengths, and 1% high and 13% for 53 coordination numbers. No formation energy or thermal conductivity was compared.", "properties": {"density": {"bar": "met", "least_change_taken_as_resolved": "12%"}, "Young's modulus": {"bar": "missed, with an error in a change of 21% (23% among films), against a bar of 11% and 64% for predicting no change", "least_change_taken_as_resolved": "26%"}, "refractive index": {"bar": "missed, with an error in a change of 4.1% among films, against a bar of 3.5% and 19% for predicting no change", "least_change_taken_as_resolved": "7%"}, "dielectric constant κ": {"bar": "missed, with an error in a change of 37% (45% among films), against a bar of 15% and 90% for predicting no change", "least_change_taken_as_resolved": "57%"}, "Tauc gap": {"bar": "missed, with an error in a change of 23%, against a bar of 9% and 39% for predicting no change", "least_change_taken_as_resolved": "26%"}, "mean bond length": {"bar": "missed, with an error in a change of 2.7% among films, against a bar of 2% and 22% for predicting no change", "least_change_taken_as_resolved": "4%"}, "mean coordination number": {"bar": "missed, with an error in a change of 13% (15% among films), against a bar of 10% and 69% for predicting no change", "least_change_taken_as_resolved": "17%"}}}, "atoms_in_the_cell": {"Al": 16, "Hf": 21, "O": 66}, "density_g_per_cm3": 7.462, "youngs_modulus_gpa": 148.421, "mean_coordination": 5.811, "mean_bond_length_angstrom": 2.008, "formation_energy_ev_per_atom": -3.518, "bulk_modulus_gpa": 142.906, "shear_modulus_gpa": 55.928, "failures": [], "structure_from_the_learned_potential": {"cubic_cell_side_angstrom": 10.547, "positions_angstrom": {"Al": [[6.725, 7.849, 8.327], [1.367, 3.062, 9.874], [3.664, 0.995, 5.391], [2.996, 6.845, 2.852], [7.829, 8.856, 4.906], [0.617, 5.412, 1.381], [0.835, 0.934, 3.054], [4.936, 8.874, 6.185], [5.986, 0.3, 4.173], [9.237, 3.006, 0.956], [1.1, 6.218, 5.435], [2.945, 4.201, 4.631], [3.873, 4.749, 10.185], [7.331, 3.364, 4.682], [2.997, 2.916, 1.972], [5.442, 4.749, 2.55]], "Hf": [[8.983, 7.672, 10.35], [8.783, 2.456, 7.715], [6.678, 4.755, 9.605], [8.632, 6.523, 3.079], [9.576, 0.672, 5.216], [5.189, 2.95, 6.998], [3.012, 10.371, 8.37], [10.461, 4.03, 3.842], [6.425, 2.195, 1.349], [10.274, 8.233, 7.237], [0.591, 8.68, 3.619], [3.893, 6.051, 7.481], [0.758, 5.448, 8.458], [6.575, 0.121, 9.007], [7.929, 5.719, 6.539], [3.901, 10.479, 1.952], [5.985, 7.307, 1.089], [0.151, 0.219, 9.693], [2.896, 7.85, 10.37], [8.29, 10.267, 1.898], [1.615, 2.701, 6.916]], "O": [[10.431, 3.592, 7.979], [10.364, 10.261, 2.321], [0.142, 7.301, 9.215], [7.897, 0.092, 4.093], [2.098, 6.458, 1.343], [7.695, 7.078, 5.095], [8.589, 4.661, 4.584], [3.531, 8.357, 8.563], [6.068, 9.223, 4.873], [8.923, 0.737, 8.716], [7.748, 3.287, 0.021], [3.954, 3.894, 3.171], [2.237, 1.264, 2.158], [9.107, 8.465, 3.652], [2.577, 5.987, 4.325], [10.027, 6.094, 6.737], [4.941, 6.293, 10.208], [1.951, 6.336, 7.027], [10.292, 2.064, 3.816], [0.425, 4.636, 10.337], [9.004, 9.473, 6.16], [4.661, 0.336, 9.316], [7.673, 8.233, 1.735], [1.658, 1.477, 8.91], [4.097, 0.138, 3.879], [2.183, 3.906, 8.398], [8.023, 4.357, 8.133], [0.059, 6.189, 3.836], [6.267, 6.241, 7.831], [9.381, 9.587, 0.143], [5.458, 1.595, 5.376], [0.782, 8.019, 5.505], [4.412, 8.693, 0.977], [7.57, 6.241, 10.487], [8.274, 2.227, 5.719], [0.882, 10.459, 4.545], [8.439, 1.779, 1.98], [4.631, 6.417, 2.435], [2.539, 2.329, 4.95], [3.815, 4.369, 6.22], [9.955, 6.868, 1.407], [6.482, 4.216, 5.963], [3.601, 10.008, 6.375], [6.107, 0.227, 2.403], [3.494, 1.744, 7.165], [1.145, 4.286, 5.481], [4.481, 7.243, 6.125], [2.705, 5.989, 9.394], [7.123, 0.567, 0.271], [2.443, 8.561, 2.874], [0.026, 2.093, 0.183], [10.525, 1.522, 6.701], [5.411, 4.109, 0.786], [6.656, 1.977, 8.053], [2.022, 9.705, 10.361], [6.156, 9.249, 7.462], [6.502, 3.27, 3.137], [1.449, 3.986, 2.534], [6.902, 5.816, 2.436], [4.432, 1.778, 1.394], [8.45, 7.607, 8.067], [4.844, 4.194, 8.685], [0.795, 9.713, 8.038], [9.556, 4.433, 2.015], [6.81, 8.611, 9.888], [2.795, 3.516, 0.319]]}}, "structure_relaxed_by_dft": {"cubic_cell_side_angstrom": 10.523, "positions_angstrom": {"Al": [[6.704, 7.818, 8.312], [1.348, 3.064, 9.835], [3.646, 0.987, 5.373], [3.006, 6.844, 2.862], [7.81, 8.853, 4.903], [0.619, 5.408, 1.408], [0.816, 0.921, 3.032], [4.921, 8.84, 6.158], [5.968, 0.309, 4.155], [9.222, 3.01, 0.957], [1.087, 6.213, 5.425], [2.928, 4.192, 4.613], [3.85, 4.726, 10.145], [7.306, 3.359, 4.686], [2.989, 2.899, 1.962], [5.429, 4.725, 2.549]], "Hf": [[8.959, 7.644, 10.328], [8.769, 2.448, 7.721], [6.661, 4.735, 9.566], [8.596, 6.509, 3.091], [9.557, 0.667, 5.214], [5.167, 2.944, 6.975], [3.013, 10.346, 8.348], [10.427, 4.01, 3.851], [6.406, 2.186, 1.335], [10.262, 8.22, 7.207], [0.58, 8.628, 3.55], [3.878, 6.053, 7.467], [0.751, 5.444, 8.446], [6.588, 0.114, 8.971], [7.907, 5.72, 6.53], [3.877, 10.444, 1.935], [5.976, 7.278, 1.094], [0.173, 0.21, 9.707], [2.921, 7.814, 10.352], [8.256, 10.238, 1.886], [1.621, 2.698, 6.907]], "O": [[10.433, 3.558, 8.039], [10.362, 10.215, 2.263], [0.134, 7.294, 9.188], [7.877, 0.113, 4.092], [2.099, 6.456, 1.358], [7.685, 7.073, 5.074], [8.565, 4.658, 4.583], [3.536, 8.321, 8.529], [6.053, 9.206, 4.857], [8.907, 0.723, 8.705], [7.745, 3.271, 0.001], [3.945, 3.877, 3.161], [2.225, 1.259, 2.152], [9.073, 8.476, 3.645], [2.558, 5.976, 4.316], [10.018, 6.069, 6.711], [4.896, 6.293, 10.187], [1.935, 6.355, 7.014], [10.251, 2.052, 3.793], [0.422, 4.644, 10.334], [8.967, 9.459, 6.176], [4.667, 0.334, 9.282], [7.66, 8.2, 1.732], [1.666, 1.473, 8.894], [4.09, 0.15, 3.864], [2.2, 3.914, 8.377], [8.028, 4.363, 8.104], [0.059, 6.184, 3.815], [6.224, 6.214, 7.829], [9.344, 9.556, 0.126], [5.45, 1.592, 5.37], [0.758, 8.011, 5.463], [4.43, 8.677, 0.971], [7.541, 6.217, 10.46], [8.26, 2.238, 5.721], [0.844, 10.413, 4.509], [8.424, 1.767, 1.959], [4.628, 6.397, 2.445], [2.524, 2.327, 4.937], [3.789, 4.356, 6.205], [9.943, 6.876, 1.424], [6.45, 4.218, 5.953], [3.591, 9.976, 6.357], [6.099, 0.224, 2.39], [3.48, 1.725, 7.147], [1.131, 4.284, 5.482], [4.482, 7.204, 6.079], [2.682, 5.979, 9.376], [7.099, 0.556, 0.265], [2.473, 8.566, 2.86], [0.035, 2.09, 0.193], [10.497, 1.536, 6.691], [5.404, 4.103, 0.774], [6.645, 1.992, 8.047], [2.047, 9.686, 10.353], [6.138, 9.214, 7.439], [6.488, 3.247, 3.135], [1.446, 3.983, 2.54], [6.889, 5.784, 2.427], [4.416, 1.776, 1.382], [8.419, 7.54, 8.018], [4.828, 4.18, 8.66], [0.801, 9.695, 8.028], [9.53, 4.434, 2.024], [6.825, 8.586, 9.86], [2.776, 3.511, 0.318]]}}, "run_times": ["melt and quench on the learned potential PET-MAD-S 1.6 (with VASP's single points, to correct its pressure), 4 runs (98 to 103 atoms): 2,919 to 6,478 s each on 4 vCPUs (AMD EPYC, Intel Xeon).", "r²SCAN+rVV10 relaxation in VASP, 6 runs (98 to 103 atoms): 214 to 1,431 s each on 16 vCPUs (AMD EPYC, Intel Xeon).", "r²SCAN response to a field in VASP, 4 runs (98 to 103 atoms): 679 to 1,940 s each on 16 vCPUs (AMD EPYC).", "r²SCAN+rVV10 force constants in VASP, 4 runs (98 to 103 atoms): 515 to 835 s each on 16 vCPUs (AMD EPYC, Intel Xeon).", "r²SCAN+rVV10 elastic constants in VASP, 6 runs (98 to 103 atoms): 656 to 1,142 s each on 16 vCPUs (AMD EPYC, Intel Xeon).", "HSE06 levels in VASP, 4 runs (98 to 103 atoms): 139 to 243 s each on 16 vCPUs (AMD EPYC, Intel Xeon).", "r²SCAN optical spectrum in VASP, 4 runs (98 to 103 atoms): 424 to 606 s each on 16 vCPUs (AMD EPYC, Intel Xeon).", "melt and quench on the learned potential PET-MAD-S 1.6, 2 runs (103 atoms): 4,311 to 4,903 s each on 4 vCPUs (Intel Xeon)."]}